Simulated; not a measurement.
{"formula": "CuZrTiO5", "space_group": "P2_12_12_1", "property": "Bader charges", "method": {"name": "r²SCAN+U (U = 3 eV on Cu and 1.4 eV on Ti), with Bader's analysis of the density", "program": "our DFT code", "known_error": "In our tests on over 100 crystals, our DFT code's and VASP's mean charges of an element differed by 0.01 e in the median, and by about 0.3 e at most, in perchlorates, where our DFT code's match a calculation with all the electrons."}, "notes": ["Sites are numbered by element in the order of the structure's list, and are given only where an element's atoms differ by 0.05 e or more.", "A Bader charge is not an oxidation state: in a salt it's usually smaller, and in an alloy it also counts how the atoms share the space.", "Our own script averages the atoms' charges, and gives any maximum of the density on a bond between two like atoms of a non-metal or metalloid to those atoms.", "The remaining notes are on the crystal's structure and ground state.", "In our tests on ten oxides and oxychlorides of divalent Cu, the gap in r²SCAN with a U missed measured ones by 0.4 eV on average, and was from 1.0 too narrow to 0.4 too wide.", "r²SCAN+U can choose the wrong magnetic order, or give one to a crystal that really has none."], "values": {"mean_charges_e": {"Cu": 1.23, "Zr": 2.7, "Ti": 2.38, "O": -1.26}, "charges_of_unlike_sites_e": {"O1": -1.25, "O2": -1.35, "O3": -1.26, "O4": -1.22, "O5": -1.22}, "mean_basin_volumes_Å3": {"Cu": 10.3, "Zr": 10.1, "Ti": 6.8, "O": 12.3}}, "structure": {"cell": {"a": 3.599, "b": 6.717, "c": 14.69}, "sites": [["Cu", "4a", 0.001, 0.093, 0.2546], ["Zr", "4a", 0.0818, 0.1676, 0.9035], ["Ti", "4a", 0.099, 0.6486, 0.9256], ["O", "4a", 0.0773, 0.3378, 0.1885], ["O", "4a", 0.0861, 0.384, 0.0153], ["O", "4a", 0.0988, 0.8491, 0.0372], ["O", "4a", 0.1087, 0.4458, 0.8397], ["O", "4a", 0.1124, 0.8695, 0.8509]], "relaxed_in": "r²SCAN+U (U = 3 eV on Cu and 1.4 eV on Ti)", "starting_structure": "a measured one from the Crystallography Open Database"}, "ground_state": {"method": "r²SCAN+U", "program": "our DFT code", "energy_above_hull_meV_per_atom": 24, "magnetic_order": "antiferromagnetic"}, "run_times": {"this_property": ["Our DFT code, r²SCAN+U single point with Bader charges (32 atoms, 112 k-points, spin-polarised): 1.9 min on 16 vCPUs (AMD EPYC)."]}}